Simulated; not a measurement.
{"material": "anatase TiO₂ with 2 Er for Ti and 1 O vacancy in 12 formula units, in the lowest arrangement found, stress-free", "wanted": "its permittivity, soft modes and gap, as a capacitor's dielectric", "series": ["anatase TiO₂ with 2 M for Ti and 1 O vacancy in 12 formula units, in the lowest arrangement found, stress-free: M changes", "anatase TiO₂ with n times 2 Er for Ti and 1 O vacancy, in the lowest arrangement found, stress-free: the share changes"], "method": "Plane-wave PAW DFT in VASP 6.6.1 (a patched build, r10 and r13), at 0 K and without spin, in a neutral periodic cell, Ti₁₀Er₂O₂₃. It has a cutoff of 600 eV, mostly the GW potentials, a correction for Pulay stress, and 16 k-points, moved a quarter of a step off Γ. The 4f shell of Er is held in the core. The learned potential PET-MAD relaxed all 76 distinct arrangements of the added and missing atoms. It then searched for distortions from 222 shaken starts, and PBEsol relaxed its lowest 3 minima and went on from the lowest. The arrangements had two searches, of which the second and longer favoured symmetric ones, and replaced the first only if PBEsol put it 3 meV per formula unit lower. Each functional relaxed the atoms and the lattice itself, and went on downhill wherever a vibration at Γ was unstable, alone or with a strain, whose stiffness was taken from the learned potential. So only distortions with this cell's period were tried. PBEsol had put 2 other forms of the anatase cell, with up to 10.4% less volume, within 23 meV per formula unit of its own, so r²SCAN+rVV10 and the LDA then relaxed them too. Since the functionals then had different forms of the anatase cell, PBEsol relaxed another functional's form too. That gave no minimum of this phase over 0.5 meV per formula unit below the one that each functional already had, which may be such a form itself. Each functional's values are for the lowest minimum of this phase that it reached, to within 0.5 meV per formula unit, and any force constants that it takes from PBEsol are for PBEsol's own relaxation of that form or of its start. Force constants are by central differences: along all 102 directions in PBEsol, and along the soft and polar ones (16 in r²SCAN+rVV10 and 22 in the LDA) in the others, with PBEsol's between the rest. Optical permittivities and Born charges are by perturbation theory, which VASP doesn't have for meta-GGAs. So each permittivity that is labelled r²SCAN+rVV10 has that functional's structure and forces, but PBEsol's optical part and Born charges on that structure. For fields of 1 MV/cm, the atoms are relaxed at fixed strain under the field's forces on their zero-field Born charges, with the symmetry that the field leaves. Gaps are on a finer mesh through Γ. A hybrid's is for the r²SCAN+rVV10 structure, as PBEsol's gap there plus the hybrid's change from it on a coarse mesh. The dielectric-dependent hybrid is PBE0 with its share of exact exchange set to 1 over PBEsol's mean optical permittivity there.", "definitions": "Permittivities are relative and at fixed strain, for one domain with classical ions at 0 K, and have no part from moving walls, hopping defects or carriers. a, b and c are the conventional axes of the ideal anatase structure, as this cell deforms them. Where it shears them, values along a, b and c are along the three perpendicular directions that lie nearest to them. A mean is a third of the trace. A numerical range is for every force constant being 0.1 eV/Å² stiffer or softer, and a permittivity is given as over a value where a direction that carries a dipole is too flat to resolve. The permittivity between two fields is the change in electric displacement over the change in field, each applied to the relaxed cell. An axis's soft mode is the lowest transverse vibration that gives at least a tenth of the ions' permittivity along it, or else the one that gives most. Where several give about a tenth, a slight change in the forces can change which that is. A negative frequency is an imaginary one. A polar distortion is one that allows a polarisation which the ions on their ideal sites wouldn't, and may be only a dopant's off-centring. Shifts are from the nearest ideal sites, less the anions' mean shift. Their polarisation has no part from the electrons, and includes that of the atoms that move around a dopant or vacancy, which isn't ferroelectricity. Space groups hold within 0.012 Å, and coordinations are Hoppe's effective ones. A cell's framework is the bonds of the cations on Ti's sites, up to 1.3 times each one's mean length. The cell counts as its phase while it keeps most of the ideal framework's bonds, gains few others, and keeps roughly its shape, so it may be tilted, distorted, or rebuilt around a dopant.", "known_errors": ["Against measurements, where the first method is judged by marks that were set beforehand. In these checks alone, a cell with any polar distortion counts as having a 1/ε of 0, since none of the measured crystals is ferroelectric.", "1/ε of rutile, anatase, SnO₂ and GeO₂ at room temperature, in r²SCAN+rVV10, PBEsol and the LDA: 7 values are off by a mean 27%, 31% and 21%, or with signs −23%, −31% and −19% (mark 20%). That misses.", "1/ε of rutile, titanates and BaZrO₃ under 50 K, in r²SCAN+rVV10, PBEsol and the LDA: 6 values are off by a mean 32%, 49% and 31%, or with signs −27%, −49% and −2.7% (mark 20%). That misses.", "1/ε between undoped oxides or their axes, in r²SCAN+rVV10, PBEsol and the LDA: 20 changes are off by 23%, 24% and 26% of their mean size (mark 50%); the sign is right in 20, 20 and 20 of 20 (mark 80%). That passes. Scored again afterwards, with each polar cell's own permittivity: 20 changes are off by 24%, 26% and 26% of their mean size; the sign is right in 20, 19 and 20 of 20.", "1/ε with doping or alloying, in rutile, perovskites and MgO, where Al in rutile has only a sign, in r²SCAN+rVV10, PBEsol and the LDA: 7 changes are off by 132%, 122% and 136% of their mean size (mark 50%); the sign is right in 8, 5 and 7 of 10 (mark 80%). That misses. Scored again afterwards, with each polar cell's own permittivity: 7 changes are off by 62%, 72% and 63% of their mean size; the sign is right in 8, 6 and 7 of 10.", "SrTiO₃'s permittivity between ±1 MV/cm at room temperature, from a fit that is probably extrapolated, and which of two directions in rutile a field lowers more, in r²SCAN+rVV10, PBEsol and the LDA: 1 value is off by 39%, 54% and 17%, or with signs 39%, 54% and 17% (mark 30%); the sign is right in 1, 1 and 1 of 1 (mark 100%). That misses.", "Undoped oxides' soft modes at room temperature, in r²SCAN+rVV10, PBEsol and the LDA: 11 values are off by a mean 17%, 27% and 15%, or with signs −14%, −27% and −9% (mark 15%). That misses.", "Undoped oxides' lattice constants at room temperature, in r²SCAN+rVV10, PBEsol and the LDA: 12 values are off by a mean 0.2%, 0.3% and 1.2%, or with signs −0.2%, −0.3% and −1.2% (mark 0.5%). That passes.", "Undoped oxides' optical permittivity, which for the first method is PBEsol's on its structure, in r²SCAN+rVV10, PBEsol and the LDA: 7 values are off by a mean 15%, 16% and 15%, or with signs 15%, 16% and 15% (mark 10%). That misses.", "Undoped oxides' gaps, mostly optical ones, in HSE06, the dielectric-dependent hybrid, r²SCAN+rVV10, PBEsol and the LDA: 18 values are off by a mean 8%, 6%, 29%, 42% and 40%, or with signs −2.6%, 3.0%, −29%, −42% and −40% (mark 10%); 11 changes are off by 38%, 20%, 38%, 48% and 43% of their mean size (mark 50%); the sign is right in 10, 11, 10, 9 and 10 of 11 (mark 80%). That passes.", "A ferroelectric cell's permittivity is that of one frozen domain. So a dopant or strain that makes it more polar can lower it here, and yet raise it at room temperature, by bringing the Curie point nearer. No such permittivity has a check against measurements.", "A finer k-mesh moved a soft mode's force constant by up to 0.1 eV/Å² in rutile, anatase and SrTiO₃, which is about 3% of a permittivity of 100, and 30% of one of 1,000. Equivalent axes can differ by as much. Four cases were repeated whole on finer meshes, which moved their gaps by under 1%.", "In the first 63 repeats in Quantum ESPRESSO, with other potentials, PBEsol's 1/ε differed by a median 3%. Soft crystals differed more: KTaO₃'s permittivity was about 330 here and 2,500 there, and BaO's 109 and 75.", "A doped cell is one arrangement, and not an average over them. So the arrangement, and the cell's shape, can decide the sign of a change, and of a trend with the share.", "The learned potential slightly favours polar forms. Of the first 135 cells that were searched again from another seed, two ended lower, by 1 and 4 meV per formula unit. "], "doubts": ["Some of these results are doubtful; see the notes after them."], "static_permittivity_along_a_b_c": {"PBEsol": [54.4, 29.6, 22.8]}, "mean_static_permittivity": {"PBEsol": 35.6}, "optical_permittivity_along_a_b_c": {"PBEsol": [5.8, 5.25, 5.33]}, "along each form's most polarisable axis (a in r²SCAN+rVV10 and the LDA, by r²SCAN+rVV10's values; a in PBEsol)": {"static_permittivity's_numerical_range": {"PBEsol": [52.6, 56.6]}, "permittivity_between_fields_of_±1_MV_per_cm": {"PBEsol": 59.5}, "energy_stored_in_each_field_J_per_cm3": {"PBEsol": [3.31, 1.89]}}, "its_share_of_the_ions'_permittivity": {"PBEsol": [0.14, 0.12, 0.1]}, "the_cell's_lowest_and_highest_optical_vibration_per_cm": {"PBEsol": [65, 860]}, "gap_eV": {"PBEsol": 2.73}, "dielectric-dependent_hybrid's_share_of_exact_exchange": 0.166, "space_group": {"r²SCAN+rVV10": "P1, whose arrangement is itself polar", "PBEsol": "P1, whose arrangement is itself polar", "LDA": "P1, whose arrangement is itself polar"}, "a_b_c_A": {"PBEsol": [3.782, 3.882, 9.989]}, "angles_deg": {"PBEsol": [89.5, 90.3, 90.3]}, "volume_per_formula_unit_A3": {"PBEsol": 36.65}, "changes": {"from": "anatase TiO₂, stress-free", "1000 over the mean static permittivity": {"PBEsol": 8.8, "methods_agree_on_the_sign": "yes"}, "the permittivity between fields of ±1 MV/cm along the most polarisable axis": {"PBEsol": -3.1, "methods_agree_on_the_sign": "yes"}, "the gap, in eV": {"PBEsol": 0.59, "HSE06": 0.64, "dielectric-dependent hybrid": 0.76, "methods_agree_on_the_sign": "yes"}}, "notes_on_the_results": {"doubts": ["The anatase cell ends in another form in PBEsol than in r²SCAN+rVV10 and the LDA, so their values are for different structures, in which some distances differ by about 1.4 Å or more, even at one volume.", "The anatase cell may be better seen as another phase, since in r²SCAN+rVV10 and the LDA 6 of its Ti's octahedra have twisted into trigonal prisms.", "The anatase cell is partly rebuilt, since in r²SCAN+rVV10 and the LDA its framework has 6 bonds that the ideal phase lacks.", "The functionals end in different forms of the anatase cell, whose framework's bonds number 74 in r²SCAN+rVV10, 68 in PBEsol and 74 in the LDA.", "The functionals differ more than twofold on the static permittivity along each form's most polarisable axis (a in r²SCAN+rVV10 and the LDA, by r²SCAN+rVV10's values; a in PBEsol).", "In PBEsol the cell is polar, so its permittivity may be a frozen ferroelectric's, and far from that at room temperature."]}, "run_times": ["a search with the learned potential PET-MAD (35 atoms): 267 s on 16 vCPUs (AMD EPYC).", "a search with the learned potential PET-MAD (35 atoms): 271 s on 32 vCPUs (AMD EPYC).", "PBEsol relaxation in VASP, 6 runs (35 atoms): 268 to 867 s each on 32 vCPUs (AMD EPYC, Intel Xeon).", "PBEsol forces on displaced atoms in VASP, 34 runs (35 atoms): 1,043 to 4,851 s each on 32 vCPUs (AMD EPYC, Intel Xeon).", "r²SCAN+rVV10 relaxation in VASP, 8 runs (35 atoms): 873 to 1,758 s each on 32 vCPUs (AMD EPYC, Intel Xeon).", "PBEsol permittivity and Born charges by perturbation theory in VASP, 3 runs (35 atoms): 2,092 to 3,462 s each on 32 vCPUs (AMD EPYC, Intel Xeon).", "r²SCAN+rVV10 forces on displaced atoms in VASP, 24 runs (35 atoms): 406 to 1,653 s each on 32 vCPUs (AMD EPYC, Intel Xeon).", "LDA relaxation in VASP, 4 runs (35 atoms): 467 to 1,309 s each on 32 vCPUs (AMD EPYC).", "LDA forces on displaced atoms in VASP, 15 runs (35 atoms): 250 to 3,177 s each on 32 vCPUs (AMD EPYC, Intel Xeon).", "r²SCAN+rVV10 relaxation under constant forces in VASP, 2 runs (35 atoms): 1,363 to 1,445 s each on 32 vCPUs (AMD EPYC).", "r²SCAN+rVV10 levels on a fine mesh in VASP (35 atoms): 406 s on 32 vCPUs (Intel Xeon).", "PBEsol relaxation under constant forces in VASP, 2 runs (35 atoms): 629 to 968 s each on 32 vCPUs (AMD EPYC).", "PBEsol levels on a fine mesh in VASP, 3 runs (35 atoms): 269 to 455 s each on 32 vCPUs (AMD EPYC, Intel Xeon).", "LDA permittivity and Born charges by perturbation theory in VASP (35 atoms): 1,915 s on 32 vCPUs (Intel Xeon).", "LDA relaxation under constant forces in VASP, 2 runs (35 atoms): 286 to 511 s each on 32 vCPUs (AMD EPYC, Intel Xeon).", "LDA levels on a fine mesh in VASP (35 atoms): 570 s on 32 vCPUs (AMD EPYC).", "HSE06 single point in VASP, 2 runs (35 atoms): 713 to 861 s each on 32 vCPUs (AMD EPYC, Intel Xeon).", "dielectric-dependent hybrid single point in VASP (35 atoms): 730 s on 32 vCPUs (AMD EPYC)."]}